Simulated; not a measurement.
{"formula": "LiCu5Br12", "space_group": "C2/m", "property": "refractive index and optical absorption", "method": {"name": "r²SCAN+rVV10 by independent particles, moved to HSE06's gap, without excitons, local fields, phonons or spin–orbit coupling", "program": "dft", "known_error": "We have no test on magnets, and in our tests on 54 other crystals with direct gaps over 1.2 eV, it missed the refractive index measured below the gap by 3% on average."}, "notes": ["HSE06 can hold up moments and open a false gap in a compound of more than divalent copper that is really a metal.", "The onsets share the error of HSE06's gap. In our tests on 44 magnetic insulators of 3d metals, HSE06 missed the measured gap, mostly an edge of absorption, by 0.7 eV on average, and was usually too wide.", "The remaining notes are on the crystal's structure and ground state.", "Without a U, the gap in r²SCAN+rVV10 of a compound with moments on an open d shell can be several times too narrow.", "r²SCAN+rVV10 can choose the wrong magnetic order, or give one to a crystal that really has none."], "caution": "Some of these results are doubtful; see the notes after them.", "values": {"refractive_index_at_long_wavelengths": 3.1, "electronic_permittivity": 9.64, "refractive_index_at_589_nm": 2.33, "refractive_index_at_589_nm_by_polarisation": {"at 23° from a": 1.96, "at 29° from b": 2.5, "at 29° from c": 2.51}, "birefringence_at_long_wavelengths": 1.757, "birefringence_at_589_nm": 0.549, "abbe_number": null, "onset_of_direct_absorption_at_1_per_μm_eV": 0.62, "onset_above_band_gap_eV": 0.05, "onset_of_direct_absorption_at_10_per_μm_eV": 0.62, "direct_absorption_at_589_nm_per_μm": 20, "efficiency_of_an_ideal_solar_cell_0.5_μm_thick_by_direct_absorption_percent": 16.6}, "structure": {"cell": {"a": 7.101, "b": 10.449, "c": 12.428, "beta": 102.33}, "sites": [["Li", "2a", 0, 0, 0], ["Cu", "2d", 0, 0.5, 0.5], ["Cu", "4g", 0, 0.33, 0], ["Cu", "4h", 0, 0.1676, 0.5], ["Br", "4i", 0.0685, 0, 0.3789], ["Br", "4i", 0.3411, 0, 0.8855], ["Br", "8j", 0.0717, 0.3334, 0.3798], ["Br", "8j", 0.1683, 0.1789, 0.1249]], "relaxed_in": "r²SCAN+rVV10", "starting_structure": "a calculated one from the Alexandria database"}, "ground_state": {"method": "r²SCAN+rVV10", "program": "dft", "energy_above_hull_meV_per_atom": 21, "magnetic_order": "antiferromagnetic", "kind_of_order_is_decided_in_this_method": false}, "notes_on_the_results": {"notes": ["Every transition is moved up by 0.39 eV, which makes the least direct gap 0.62 eV, as in HSE06. The band gap in HSE06 is 0.57 eV, and without phonons nothing is absorbed between the two. The calculated cell, of 36 atoms, is nearly 6 copies of a smaller one, whose bands it folds together, so the least direct gap here may be an indirect gap of that smaller cell.", "The transition across r²SCAN+rVV10's least direct gap is weak: its Kane energy 2|p|²/m is 0.04 eV, as a mean over polarisations. No transition at that point up to 3.0 eV higher has a mean Kane energy of 1 eV. But absorption is strong just above that gap, so the transition across the least direct gap doesn't describe the edge.", "Some polarisation reaches 1 per μm at 0.62 eV, and at 0.94 eV all of them do, a spread of 0.33 eV. The first polarisation lies nearly perpendicular to the ac plane and the last at 20° from a, 73° apart. In between, the strongest absorption falls back to 1.7 per μm, at 0.85 eV.", "Up to 8 eV, the mean ε₂, smoothed by 0.1 eV, has peaks of 6.6 at 1.4 eV, 1.4 at 4.5 eV and 5.5 at 7.5 eV.", "Light of 589 nm lies above the direct gap, so the index there is the real part of a complex one, which we haven't tested and which can change fast with the wavelength. The mean index doesn't rise from 656 nm to 486, where it is 2.41 and 2.11, so it has no Abbe number.", "Sunlight (AM1.5G) offers 63.9 mA/cm² above the band gap of 0.57 eV, of which a film 500 nm thick on a mirror, with no reflection at its front, absorbs 60.1 by direct transitions. With only the radiative loss of a perfect absorber with that gap, a film's efficiency would be 16.6%. That is as uncertain as the absorption near the edge.", "The shift exceeds the gap that it corrects, so the strength of the absorption near the edge is uncertain. Where that absorption is strong, the index is uncertain too, even at long wavelengths. In a magnet one shift for all transitions is crude, and those within an ion's own shell, which colour many such crystals, are missing. Its magnetic order, with its orbitals, has less symmetry than the given structure, and so adds to any difference between polarisations. Domains, or warmth, would average that part out. Local fields would lower the index and the absorption most for light polarised perpendicular to its chains.", "The remaining notes are on the crystal's structure and ground state.", "The magnetic order is undecided, since the lowest states are too close to rank with confidence."]}, "run_times": {"this_property": ["HSE06 single point with band energies, 3 runs (36 atoms, 8 k-points, spin-polarised): from 2.4 min to 2.7 min (both of those: bands at 10 k-points) on 32 vCPUs (Intel Xeon), summing to 7.7 min.", "PBEsol+U single point, 2 runs (36 atoms, 4 k-points, spin-polarised): 14 to 32 s each on 4 vCPUs.", "PBEsol+U search for the lowest filling of the orbitals (36 atoms, 4 k-points, spin-polarised, light settings): 70 s on 4 vCPUs (Intel Xeon).", "r²SCAN+rVV10 single point with independent-particle optics (36 atoms, 128 k-points, 345 bands, k·p interpolation between the k-points, spin-polarised): 6.2 min on 16 vCPUs (AMD EPYC).", "r²SCAN+rVV10 single point with independent-particle optics (36 atoms, 128 k-points, 1 k-point for the optics, 45 empty bands, spin-polarised): 17 min on 16 vCPUs (Intel Xeon).", "Together these used 11 vCPU-hours."]}}